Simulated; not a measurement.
{"formula": "C4H12Cl4S2Sn", "space_group": "P2_1/c", "property": "Mössbauer parameters", "of": {"nucleus": "119Sn"}, "method": {"name": "r²SCAN+rVV10", "program": "dft", "known_error": "In our tests its isomer shifts missed 27 measured ones by 0.12 mm/s on average, and its splittings were typically a quarter off, and too large for tin(II)."}, "notes": ["The parameters are for atoms at rest. Velocities are for the γ ray of 23.87 keV. The splitting has the sign of eQVzz, for the excited level's tabulated quadrupole moment Q of −132 mb (Stone, IAEA, INDC(NDS)-0833, 2021).", "The isomer shift is against CaSnO₃ or SnO₂, from the density at the nucleus by a straight line that is fitted to the measured shifts of 27 sites. How well it ranks similar crystals hasn't been tested.", "Spin–orbit coupling is left out, which can move the gradients at and beside Sn. In our tests it moved some heavy elements' by next to nothing, and Bi's in Bi₂Se₃ by over half.", "The remaining notes are on the crystal's structure and ground state.", "In a crystal of molecules, the gap in r²SCAN+rVV10 was typically 35 to 45% narrower than by G₀W₀ in our tests."], "structure": {"cell": {"a": 6.435, "b": 12.407, "c": 8.54, "beta": 117.6}, "sites": [["Sn", "2a", 0, 0, 0], ["C", "4e", 0.1184, 0.2288, 0.6204], ["C", "4e", 0.4533, 0.1335, 0.3536], ["H", "4e", -0.0009, 0.2545, 0.6711], ["H", "4e", 0.0197, 0.1997, 0.4854], ["H", "4e", 0.2366, 0.166, 0.7032], ["H", "4e", 0.3291, 0.1101, 0.401], ["H", "4e", 0.4224, 0.5689, 0.125], ["H", "4e", 0.4547, 0.7074, 0.0831], ["S", "4e", 0.2989, 0.1603, 0.1197], ["Cl", "4e", 0.138, 0.5407, 0.2844], ["Cl", "4e", 0.2898, 0.6225, 0.71]], "relaxed_in": "r²SCAN+rVV10", "starting_structure": "a measured one from the Crystallography Open Database"}, "values": {"sites": {"Sn": {"isomer_shift_mm_per_s": 0.89, "quadrupole_splitting_mm_per_s": -0.19, "Vzz_1e21_V_per_m2": 2.31, "asymmetry": 0.13, "Vzz_axis": "at 87° to its shortest bond (to Cl)"}}}, "ground_state": {"method": "r²SCAN+rVV10", "program": "dft", "energy_above_hull_meV_per_atom": 0, "magnetic_order": "none"}, "notes_on_the_results": {"notes": ["By Löwdin's projections, Sn's valence shell holds 1.11 s and 1.82 p electrons, of which the p orbital along the axis of Vzz holds 0.64 electrons, and the two across it 0.59 each on average. These counts move charge from anions to cations, so they compare only between sites with like neighbours, and to about 0.03 electron. In our tests an imbalance of under 0.2 electron followed the gradient poorly. In a few test crystals an s electron was worth about +3.6 mm/s of shift, and a p electron −0.4."]}, "run_times": {"this_property": ["r²SCAN+rVV10 single point with electric field gradients (46 atoms, 90 k-points): 14 s on 16 vCPUs (AMD EPYC).", "r²SCAN+rVV10 single point (46 atoms, 90 k-points): 38 s on 16 vCPUs (AMD EPYC).", "Together these used 14 vCPU-minutes."]}}